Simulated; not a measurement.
{"formula": "Cs2RbPbBr5", "space_group": "Immm", "property": "spin–orbit splittings at the band edges", "method": {"name": "r²SCAN with spin–orbit coupling", "program": "dft", "known_error": "In our tests on 11 semiconductors with no atom heavier than tellurium, r²SCAN's split-off energies were typically 5% under the measured ones (in Carrier and Wei, arXiv:cond-mat/0403409), while its gaps are usually too narrow, and its spin splittings have had only one test against measurement (Sakano et al., arXiv:1205.3005)."}, "notes": ["The bands, and so the gap, were made self-consistent with spin–orbit coupling, with no atom moved.", "The crystal has an inversion, which with time reversal keeps every level twofold, so no band's spins are split.", "Coordinates of k are in the reciprocal axes of the conventional cell.", "The remaining notes are on the crystal's structure and ground state.", "Without spin–orbit coupling, the gap in r²SCAN+rVV10 of a halide of Tl or Pb is typically about 10% too narrow.", "With spin–orbit coupling a gap in r²SCAN+rVV10 is usually too narrow, so it needn't be nearer the real one than the gap without."], "values": {"r²SCAN_gap_without_the_coupling_eV": 3.04, "r²SCAN_gap_with_the_coupling_eV": 2.4, "valence_top_at": "zone-boundary point k = (0.5, 0.5, 0)", "conduction_bottom_at": "zone-boundary point k = (0.5, 0, 0.5)", "valence_spin_splitting_meV": 0, "valence_spin_splitting_coefficient_α_eV_Å": 0, "conduction_spin_splitting_meV": 0, "conduction_spin_splitting_coefficient_α_eV_Å": 0}, "structure": {"cell": {"a": 5.73, "b": 8.047, "c": 17.315}, "sites": [["Cs", "4i", 0, 0, 0.2964], ["Rb", "2b", 0, 0.5, 0.5], ["Pb", "2d", 0.5, 0, 0.5], ["Br", "2c", 0.5, 0.5, 0], ["Br", "8l", 0, 0.2414, 0.1252]], "relaxed_in": "r²SCAN+rVV10", "starting_structure": "a calculated one from the Alexandria database"}, "ground_state": {"method": "r²SCAN+rVV10", "program": "dft", "energy_above_hull_meV_per_atom": 85, "magnetic_order": "none"}, "notes_on_the_results": {"notes": ["Without the coupling, the conduction edge at the zone-boundary point k = (0.5, 0, 0.5) has three levels within 947 meV. With it, the second pair of levels there lies 1.44 eV higher than the first, and the third 1.81 eV higher. The closest fit to one threefold level has a split-off energy of 1.41 eV. That doesn't count as a value, since levels so far apart may be unrelated, and fit by chance.", "Without the coupling, the valence edge isn't a threefold level that lies clear of the other bands, so it gets no split-off energy."]}, "run_times": {"this_property": ["r²SCAN single point, 2 runs (9 atoms): 6 s (24 k-points) and 25 s (120 k-points) on 4 vCPUs (Intel Xeon).", "r²SCAN single point with band energies, 2 runs (9 atoms, 24 k-points): 9 s (bands at 33 k-points) and 14 s (bands at 60 k-points) on 4 vCPUs (Intel Xeon).", "r²SCAN+SOC single point with band energies (9 atoms, 24 k-points, with a search for the band edges over many further k-points): 15 s on 16 vCPUs (Intel Xeon).", "Together these used 7.6 vCPU-minutes."]}}